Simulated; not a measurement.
{"formula": "InAlN2", "space_group": "Pna2_1", "property": "barrier to an ion's migration", "of": {"ion": "N", "charge": -3, "mechanism": "vacancy", "path": "the easiest"}, "method": {"name": "r²SCAN in a supercell, on paths from nudged elastic bands in the learned potential PET-MAD", "program": "The DFT code, with UPET 0.3.1 and ASE 3.30 for the paths"}, "notes": ["The barrier is the least energy, above the lowest form of one isolated vacancy, at which the hops that were found join into an endless path. The energy to make the vacancy, its binding to other defects, and zero-point motion are left out.", "The supercell has 64 atoms and repeats every 10.3 Å, with the crystal's lattice held. The vacancy is made by removing N³⁻, against a uniform background charge, so no polaron goes with it. A real vacancy may take a lower charge than that.", "The potential's own figures come from structures that the learned potential PET-MAD relaxed and DFT didn't. The potential was trained on r²SCAN, and has no notion of charge.", "An element's sites are numbered in the order in which the structure lists them.", "The search follows a limited number of forms and hops, and can miss a lower path.", "Fixed settings of the search for hops, unless a run says otherwise: BFGS relaxes the defect's forms to 0.015 eV/Å or for 150 steps, whichever comes first. Each hop is first relaxed halfway along, in up to 5 of the roomiest ways past the atoms in between. Only hops that may bear on a barrier, and a few more, get a band, by one of those ways. Another way gets one only if its middle lies below that band's top, so a lower way can be missed. A band starts with 5 to 9 images between its ends, and has springs of 1 eV/Å² and the improved tangent. FIRE moves it to 0.3 eV/Å or for 25 steps, and then, with its top image climbing and looser limits for the others, to 0.04 eV/Å or for 80 steps. A band that passes a resting place is split there. A top image that hasn't settled is then moved on its own, by BFGS. A hop is given up if its ends relax to other places, if over 0.12 eV/Å is left on its top image, or if an atom jumps over 2.2 Å between images. In a larger cell BFGS relaxes each form and saddle to 0.01 eV/Å or for 110 steps, with a saddle kept from moving along its band. Any band still running 120 minutes into the search is stopped, and so is any relaxation at 180 minutes.", "Fixed settings of DFT's correction of a hop: it takes up to 10 quasi-Newton steps, which start from the potential's force constants and move no atom over 0.2 Å. They end once the next is predicted to change the energy by under 0.02 eV, or 0.06 after the last that is allowed, and that change is added. A saddle whose first forces reach 0.15 eV/Å (rms) is also tested by a step off it, if any step is left.", "The remaining notes are on the crystal's structure and ground state.", "The gap in r²SCAN is typically 20 to 30% too narrow, by our tests."], "caution": "Some of these results are doubtful; see the notes after them.", "values": {"barrier_eV": 1.81, "path_crosses_the_crystal": "along c", "hops_calculated_in_DFT": [{"between": "N1 and N1", "length_Å": 3.09, "saddle_above_the_lowest_form_eV": 1.81}, {"between": "N2 and N1", "length_Å": 3.1, "saddle_above_the_lowest_form_eV": 1.83}, {"between": "N2 and N1", "length_Å": 3.05, "saddle_above_the_lowest_form_eV": 2.01}, {"between": "N2 and N2", "length_Å": 3.17, "direction": "in the ab plane", "saddle_above_the_lowest_form_eV": 2.13}, {"between": "N2 and N1", "length_Å": 3.07, "saddle_above_the_lowest_form_eV": 2.65}, {"between": "N2 and N1", "length_Å": 3.09, "saddle_above_the_lowest_form_eV": 2.78}], "energy_above_the_lowest_form_eV": {"N2": 0.0, "N1": 0.05}, "neighbours_of_the_moving_ion": {"at_the_limiting_saddle": "2 Al at 1.77 to 1.87 Å and 2 In at 2.56 to 2.71 Å", "nearest_other_atom_there": "N at 2.79 Å", "nearest_Al_there_had_they_not_moved": "1.52 to 1.78 Å", "nearest_Al_when_it_is_on_its_lattice_site": "2 at 1.89 Å"}, "by_the_learned_potential_alone": {"barrier_without_size_correction_eV": 3.03, "energies_along_the_limiting_hop_without_size_correction_eV": [0.03, 1.14, 1.78, 2.24, 3.03, 1.08, 0.01], "limiting_hop_bows_by_Å": 0.5}}, "structure": {"cell": {"a": 5.714, "b": 6.646, "c": 5.359}, "sites": [["In", "4a", 0.0908, 0.1235, 0], ["Al", "4a", 0.0761, 0.6256, 0.0028], ["N", "4a", 0.0596, 0.6032, 0.3545], ["N", "4a", 0.1042, 0.147, 0.4061]], "relaxed_in": "r²SCAN", "starting_structure": "a calculated one from the Materials Project"}, "ground_state": {"method": "r²SCAN", "program": "dft", "energy_above_hull_meV_per_atom": 14, "magnetic_order": "none"}, "notes_on_the_results": {"notes": ["As the potential relaxes it in this supercell, without DFT, the vacancy is lowest at N1. It is 0.08 eV higher at N2.", "The potential's figures are counted from its own lowest form, which it puts 0.11 eV below the one that is lowest in r²SCAN.", "The barrier isn't corrected for the strain between the defect and its periodic copies, which is often worth 0.1 eV. The potential's correction, from a cell of 256 atoms (15.7 Å), wasn't applied, since the potential misses r²SCAN's energy for a form or saddle here by over 0.2 eV. By a sum over point charges, the charge's interaction with its copies makes the barrier too high by about 1.4 eV divided by the static permittivity, which wasn't calculated.", "On the potential's vacancy and saddle, r²SCAN found forces of 0.62 eV/Å (rms). Relaxing them in r²SCAN moved atoms by up to 0.54 Å. That took 3 steps for the vacancy and 4 steps for the saddle.", "Of 12 candidate hops, the potential has a finished band for 9. With no correction for the cell's size, it has the limiting hop's top at 3.03 eV. The lowest hops that this calculation left to the potential are one from N2 to N1, of 3.54 Å, with its top at 4.50 eV; one from N1 to N1, of 3.46 Å in the ab plane, at 4.53 eV; one from N2 to N1, of 3.52 Å, at 5.13 eV. Those with no finished band include one from N2 to N1, of 3.54 Å, whose roughly relaxed middle lies at 4.36 eV.", "Joining hops into one network in all three directions takes 2.01 eV, by a calculation that rests partly on structures which only the potential relaxed.", "The saddle that limits the potential's easiest path in the larger cell lies there at 2.77 eV, against 3.03 eV in the supercell, so the cell's size may matter more than usual. The potential's own barrier is rough, as any over 3 eV is, since a potential learns few cells that are so squeezed.", "In the supercell the potential has 3.03 eV for the saddle that limits its own easiest path, and on the same structures, with no atom moved, a second potential, PET-OMat, has 2.70 eV."]}, "run_times": {"this_property": ["The learned potential PET-MAD, relaxations and nudged elastic bands for a vacancy's hops, then single points of the smaller cell in PET-OMat (63 atoms, at least 9 paths, minima and saddles relaxed again with 255 atoms): 5.5 min on 16 vCPUs (AMD EPYC).", "The learned potential PET-MAD, finite-difference Hessian to precondition DFT's steps, 8 runs (63 atoms): 35 to 70 s each on 4 vCPUs, summing to 6.5 min.", "r²SCAN single point, 50 runs (63 atoms, 1 k-point, charged cell): 11 to 26 s each on 4 vCPUs (AMD EPYC), summing to 12 min.", "Together these used 2.7 vCPU-hours."]}}